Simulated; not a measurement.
{"formula": "C5H5NO2", "space_group": "P2_12_12_1", "property": "refractive index and optical absorption", "method": {"name": "r²SCAN+rVV10 by independent particles, moved to HSE06's gap, without excitons, local fields, phonons or spin–orbit coupling", "program": "dft", "known_error": "In our tests on three crystals of molecules or rare-gas atoms the refractive index was 6 to 9% too high, partly because their relaxed cells are denser than the measured ones."}, "notes": ["Local fields, which are strong in a molecule or a molecular ion, would lower the index most along its bonds, and can halve the birefringence, though they hardly changed a carbonate's.", "The onsets rest on HSE06's gap, which is too narrow in such crystals, and leave out excitons, which lower a real edge and so take back much of that error, or reverse it. In our two tests, that gap lay 0.3 and 0.4 eV above the measured edge of absorption.", "Coordinates of k are in the reciprocal axes of the conventional cell.", "The remaining notes are on the crystal's structure and ground state.", "In a crystal of molecules, the gap in r²SCAN+rVV10 was typically 35 to 45% narrower than by G₀W₀ in our tests."], "caution": "The crystal's structure or ground state is in some doubt; see the notes after the results.", "values": {"refractive_index_at_long_wavelengths": 1.74, "electronic_permittivity": 3.04, "refractive_index_at_589_nm": 1.79, "refractive_index_at_589_nm_by_polarisation": {"along a": 1.75, "along b": 1.94, "along c": 1.66}, "birefringence_at_long_wavelengths": 0.243, "birefringence_at_589_nm": 0.273, "abbe_number": 22, "onset_of_direct_absorption_at_1_per_μm_eV": 4.73, "onset_above_band_gap_eV": 0.01, "onset_of_direct_absorption_at_10_per_μm_eV": 4.74, "direct_absorption_at_589_nm_per_μm": 0, "efficiency_of_an_ideal_solar_cell_0.5_μm_thick_by_direct_absorption_percent": 0.0}, "structure": {"cell": {"a": 5.19, "b": 8.544, "c": 11.049}, "sites": [["C", "4a", 0.0577, 0.182, 0.0975], ["C", "4a", 0.0901, 0.0498, 0.0306], ["C", "4a", 0.1573, 0.6907, 0.3239], ["C", "4a", 0.175, 0.4353, 0.815], ["C", "4a", 0.2145, 0.5705, 0.885], ["H", "4a", 0.0088, 0.4303, 0.756], ["H", "4a", 0.0383, 0.3299, 0.511], ["H", "4a", 0.1927, 0.2781, 0.0918], ["H", "4a", 0.1546, 0.1839, 0.7067], ["H", "4a", 0.2482, 0.0333, 0.968], ["O", "4a", 0.0707, 0.6915, 0.8826], ["O", "4a", 0.1897, 0.8226, 0.2628], ["N", "4a", 0.0784, 0.4296, 0.4621]], "relaxed_in": "r²SCAN+rVV10", "starting_structure": "a measured one from the Crystallography Open Database"}, "ground_state": {"method": "r²SCAN+rVV10", "program": "dft", "energy_above_hull_meV_per_atom": 174, "magnetic_order": "none"}, "notes_on_the_results": {"notes": ["Every transition is moved up by 0.83 eV, which makes the least direct gap 4.73 eV, as in HSE06. That is also its band gap, to within 0.02 eV.", "The transition across r²SCAN+rVV10's least direct gap, at the zone-boundary point k = (0.5, 0, 0), is weak: its Kane energy 2|p|²/m is 0.82 eV, as a mean over polarisations (1.8 along a, 0.07 along b and 0.54 along c). Several states lie at each end, and the Kane energy is summed over those at one end. The first transition at that point whose mean Kane energy is 1 eV or more lies 0.08 eV higher. But absorption is strong just above that gap, so the transition across the least direct gap doesn't describe the edge.", "Up to 12 eV, the mean ε₂, smoothed by 0.1 eV, has peaks of 2.7 at 4.9 eV, 11 at 5.9 eV, 1.9 at 6.6 eV and 1.0 at 8.7 eV.", "The remaining notes are on the crystal's structure and ground state.", "Its volume ends 6% smaller than in the measured structure from which it began. The calculation leaves out thermal and zero-point expansion.", "Learned potentials relaxed some other structures of this formula and put them higher, and DFT didn't calculate them, so one may still be lower."]}, "run_times": {"this_property": ["HSE06 single point with band energies (52 atoms, 18 k-points, bands at 7 k-points): 20 s on 16 vCPUs (AMD EPYC).", "r²SCAN+rVV10 single point with independent-particle optics (52 atoms, 36 k-points, 18-point k-mesh for the optics, 206 bands, k·p interpolation between the k-points): 44 s on 16 vCPUs (Intel Xeon).", "r²SCAN+rVV10 single point with independent-particle optics (52 atoms, 36 k-points, 1 k-point for the optics, 78 empty bands): 14 s on 16 vCPUs (AMD EPYC).", "Together these used 21 vCPU-minutes."]}}